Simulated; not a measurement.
{"material": "GaN with Li on 8.33% of the cation sites and Ti on 16.7% of the cation sites, stress-free", "series": ["GaN with n Li on cation sites and 2n Ti on cation sites, in a cell of 48 formula units, stress-free: the number n changes", "GaN with 4 Li on cation sites and 8 X on cation sites, in a cell of 48 formula units, stress-free: the element X changes"], "method": "Plane-wave PAW DFT in our DFT code, with static nuclei, in a neutral periodic cell of 48 formula units, Ga36Ti8Li4N48. Structures were searched with the learned potential PET-MAD, which also proposed the steps, and relaxed on r²SCAN+rVV10's forces at the k-point (¼, ¼, ¼). Values in r²SCAN, PBEsol and LDA are each relaxed again in that functional, on its own lattice, and HSE06's are single points on the r²SCAN+rVV10 structures. Energies, gaps and charges are taken on four k-points that include Γ, after a search for lower electronic states, which also tries spin in the main method, and in the others if the gap is narrow. A gap is between the last filled and the first empty level there, a defect's included. The smooth cutoff is centred at 570 eV, or 510 eV in HSE06. The cell's size and c/a are free, and it keeps its hexagonal or cubic shape. The cations are in one fixed quasi-random arrangement. Coordinations are Hoppe's effective ones, with their weighted bond lengths. The layered structure is the wurtzite's own cell, relaxed with each column's mean buckling held at zero, so it needn't be a minimum. Rock salt and zinc blende have a quasi-random arrangement of their own. Two cells' levels are lined up by the mean electrostatic potential at their N atoms. There is no vibrational, surface or interface energy.", "known_errors": ["The checks against measurements give mean differences, for r²SCAN+rVV10 unless another method is named. Our marks were set beforehand. A value's is in brackets, and changes between compositions or stresses have to be within 50% of their size, with 80% going the right way.", "The lattice constant a, against AlScN and GaScN films: 0.8% off on 13 values (mark 1%); the changes are 31% off; 9 of 9 go the right way. This met our marks.", "The ratio c/a, against AlScN, AlBN, GaScN and ZnMgO films: 0.9% off on 20 values (mark 1.5%); the changes are 33% off; 12 of 12 go the right way. This met our marks.", "The HSE06 gap, against AlScN, AlBN, AlYN and ZnMgO films: 12% off on 13 values (mark 10%); the changes are 39% off; 7 of 8 go the right way. This missed our marks.", "The dopant's share past which rock salt is lower than wurtzite, against where it first appears in films: 33% off on 4 values (mark 25%). This missed our marks. It's 49% against 35 to 40% in AlScN, 37% against 58% in ZnMgO, and 19% against 30% in AlCrN.", "Other dopants weren't checked, nor the effects of vacancies or strain.", "VASP's r²SCAN+rVV10 differs by 1% on 7 energies (of 339 meV per formula unit on average).", "In undoped crystals, on 33 energies (of 350 meV per formula unit on average), the differences from the RPA are 3% for r²SCAN+rVV10, 5% for r²SCAN, 9% for PBEsol, 6% for LDA and 4% for HSE06.", "A doped cell's stress-free phases are searched twice, the second time harder. So a lower form may remain.", "Another quasi-random arrangement of the dopants changed 36 energies between phases by 5% on average, and 27 meV per formula unit at most."], "energy_over_the_wurtzite_phase_meV_per_formula_unit": {"layered hexagonal (held flat)": {"r²SCAN+rVV10": 284.6, "r²SCAN": 294.9, "PBEsol": 264.4, "LDA": 268.0, "HSE06": 294.6, "methods_agree_on_the_sign": "yes"}, "rock salt": {"r²SCAN+rVV10": 505.1, "r²SCAN": 558.5, "PBEsol": 475.3, "LDA": 473.6, "HSE06": 567.2, "methods_agree_on_the_sign": "yes"}, "zinc blende": {"r²SCAN+rVV10": 60.6, "r²SCAN": 60.8, "PBEsol": 54.8, "LDA": 55.1, "HSE06": 67.0, "methods_agree_on_the_sign": "yes"}}, "lowest_of_these": {"r²SCAN+rVV10": "wurtzite", "r²SCAN": "wurtzite", "PBEsol": "wurtzite", "LDA": "wurtzite", "HSE06": "wurtzite"}, "changes": {"from": "GaN, stress-free", "the layered hexagonal (held flat) phase's energy over the wurtzite phase's, in meV per formula unit": {"r²SCAN+rVV10": -205.6, "r²SCAN": -200.5, "PBEsol": -203.7, "LDA": -219.0, "HSE06": -195.1, "methods_agree_on_the_sign": "yes"}, "the rock salt phase's energy over the wurtzite phase's, in meV per formula unit": {"r²SCAN+rVV10": -386.2, "r²SCAN": -388.6, "PBEsol": -385.2, "LDA": -407.0, "HSE06": -387.9, "methods_agree_on_the_sign": "yes"}, "the zinc blende phase's energy over the wurtzite phase's, in meV per formula unit": {"r²SCAN+rVV10": 46.9, "r²SCAN": 46.8, "PBEsol": 43.2, "LDA": 44.3, "HSE06": 48.1, "methods_agree_on_the_sign": "yes"}, "the wurtzite phase's gap, in eV": {"r²SCAN+rVV10": -1.05, "r²SCAN": -1.02, "PBEsol": -0.82, "LDA": -1.1, "HSE06": -1.12, "methods_agree_on_the_sign": "yes"}, "the wurtzite phase's last filled and first empty levels, in eV": {"HSE06": [0.8, -0.33]}}, "phases": {"wurtzite": {"search": "PET-MAD relaxed 51 starts, of which 51 kept this phase, and r²SCAN+rVV10 refined 2.", "r²SCAN+rVV10": {"a_A": 3.206, "c_A": 5.149, "c_over_a": 1.606, "mean_u": 0.3795, "least_and_most_buckling_of_a_column_A": [0.49, 0.7], "volume_per_cation_site_A3": 22.91, "by_element": {"Ga": {"coordination": 3.9, "bond_A": 1.943, "bader_charge_e": 1.66}, "Ti": {"coordination": 3.9, "bond_A": 1.922, "bader_charge_e": 2.04}, "Li": {"coordination": 3.9, "bond_A": 2.033, "bader_charge_e": 0.88}, "N": {"coordination": 3.9, "bond_A": 1.946, "bader_charge_e": -1.66}}}, "r²SCAN": {"a_A": 3.213, "c_A": 5.162}, "PBEsol": {"a_A": 3.209, "c_A": 5.156}, "LDA": {"a_A": 3.179, "c_A": 5.109}, "gap_eV": {"r²SCAN+rVV10": 1.32, "r²SCAN": 1.34, "PBEsol": 1.07, "LDA": 1.03, "HSE06": 2.14}}, "layered hexagonal (held flat)": {"r²SCAN+rVV10": {"a_A": 3.349, "c_A": 4.528, "c_over_a": 1.352, "mean_u": 0.5, "least_and_most_buckling_of_a_column_A": [0.0, 0.0], "volume_per_cation_site_A3": 21.99, "by_element": {"Ga": {"coordination": 3.9, "bond_A": 1.965, "bader_charge_e": 1.7}, "Ti": {"coordination": 4.2, "bond_A": 1.97, "bader_charge_e": 2.06}, "Li": {"coordination": 4.3, "bond_A": 2.073, "bader_charge_e": 0.88}, "N": {"coordination": 4.0, "bond_A": 1.974, "bader_charge_e": -1.69}}}, "r²SCAN": {"a_A": 3.351, "c_A": 4.557}, "PBEsol": {"a_A": 3.352, "c_A": 4.536}, "LDA": {"a_A": 3.324, "c_A": 4.489}, "gap_eV": {"r²SCAN+rVV10": 1.31, "r²SCAN": 1.29, "PBEsol": 1.1, "LDA": 1.06, "HSE06": 2.13}, "last_filled_and_first_empty_levels'_shifts_from_the_wurtzite_phase_eV": {"HSE06": [-0.02, -0.03]}}, "rock salt": {"search": "PET-MAD relaxed 51 starts, of which 51 kept this phase, and r²SCAN+rVV10 refined 2.", "r²SCAN+rVV10": {"a_A": 4.222, "volume_per_cation_site_A3": 18.82, "by_element": {"Ga": {"coordination": 5.8, "bond_A": 2.098, "bader_charge_e": 1.75}, "Li": {"coordination": 6.0, "bond_A": 2.204, "bader_charge_e": 0.89}, "Ti": {"coordination": 5.5, "bond_A": 2.059, "bader_charge_e": 2.09}, "N": {"coordination": 5.8, "bond_A": 2.099, "bader_charge_e": -1.73}}}, "r²SCAN": {"a_A": 4.232}, "PBEsol": {"a_A": 4.229}, "LDA": {"a_A": 4.191}, "gap_eV": {"r²SCAN+rVV10": 1.56, "r²SCAN": 1.58, "PBEsol": 1.28, "LDA": 1.24, "HSE06": 2.37}, "last_filled_and_first_empty_levels'_shifts_from_the_wurtzite_phase_eV": {"HSE06": [-0.63, -0.39]}}, "zinc blende": {"search": "PET-MAD relaxed 51 starts, of which 51 kept this phase, and r²SCAN+rVV10 refined 2.", "r²SCAN+rVV10": {"a_A": 4.512, "volume_per_cation_site_A3": 22.96, "by_element": {"Ga": {"coordination": 3.9, "bond_A": 1.944, "bader_charge_e": 1.64}, "Li": {"coordination": 3.8, "bond_A": 2.022, "bader_charge_e": 0.87}, "Ti": {"coordination": 3.9, "bond_A": 1.916, "bader_charge_e": 2.02}, "N": {"coordination": 3.9, "bond_A": 1.945, "bader_charge_e": -1.64}}}, "r²SCAN": {"a_A": 4.522}, "PBEsol": {"a_A": 4.517}, "LDA": {"a_A": 4.475}, "gap_eV": {"r²SCAN+rVV10": 0.72, "r²SCAN": 0.75, "PBEsol": 0.51, "LDA": 0.45, "HSE06": 1.51}, "last_filled_and_first_empty_levels'_shifts_from_the_wurtzite_phase_eV": {"HSE06": [0.4, -0.23]}}}, "r²SCAN+rVV10_structure_of_the_wurtzite_phase": {"cell_A": [[9.617, 0.0, 0.0], [0.0, 11.104, 0.0], [0.0, 0.0, 10.299]], "fractional_positions": {"Ga": "0.9988 0.0020 0.0035; 0.1634 0.2529 0.0009; 0.0018 0.1647 0.2532; 0.1686 0.4170 0.2494; 0.9980 0.9995 0.5011; 0.1640 0.2508 0.5075; 0.0030 0.1680 0.7493; 0.1644 0.4140 0.7478; 0.0008 0.5000 0.9979; 0.9995 0.6713 0.2490; 0.1654 0.9122 0.2470; 0.9994 0.5036 0.5010; 0.1670 0.7471 0.5073; 0.0001 0.6692 0.7484; 0.1656 0.9153 0.7434; 0.3308 0.1692 0.2494; 0.4989 0.4207 0.2491; 0.5010 0.2505 0.5039; 0.3286 0.5032 0.0065; 0.4983 0.7411 0.0128; 0.5011 0.9064 0.2488; 0.5030 0.7452 0.5033; 0.4994 0.9124 0.7437; 0.8383 0.2526 0.0016; 0.6676 0.1663 0.2518; 0.6683 0.9993 0.5015; 0.8343 0.2489 0.5023; 0.6692 0.1677 0.7465; 0.8351 0.4172 0.7489; 0.6695 0.5031 0.0008; 0.8309 0.7460 0.0080; 0.8351 0.9104 0.2507; 0.6677 0.5061 0.4987; 0.8301 0.7476 0.4993; 0.6642 0.6713 0.7491; 0.8348 0.9150 0.7472", "Ti": "0.1692 0.7480 0.9962; 0.3340 0.0021 0.9988; 0.4991 0.2510 0.9975; 0.3336 0.9992 0.4997; 0.4979 0.4177 0.7448; 0.3324 0.5025 0.4938; 0.6686 0.9981 0.9990; 0.8327 0.4188 0.2495", "Li": "0.3311 0.1682 0.7446; 0.3374 0.6666 0.2475; 0.3332 0.6699 0.7456; 0.6647 0.6701 0.2525", "N": "0.9999 0.0014 0.1910; 0.1637 0.2494 0.1905; 0.9996 0.1660 0.4406; 0.1632 0.4167 0.4393; 0.9985 0.0022 0.6904; 0.1597 0.2524 0.6902; 0.9994 0.1667 0.9407; 0.1660 0.4168 0.9383; 0.9996 0.4997 0.1886; 0.1593 0.7537 0.1774; 0.0006 0.6675 0.4384; 0.1669 0.9168 0.4378; 0.9986 0.5020 0.6893; 0.1577 0.7539 0.6917; 0.9985 0.6653 0.9400; 0.1676 0.9220 0.9387; 0.3325 0.0026 0.1866; 0.5012 0.2473 0.1856; 0.3333 0.1690 0.4402; 0.5028 0.4159 0.4397; 0.3337 0.9931 0.6800; 0.5101 0.2564 0.6918; 0.3351 0.1678 0.9533; 0.4991 0.4160 0.9378; 0.3331 0.4893 0.1900; 0.5013 0.7535 0.1898; 0.3321 0.6643 0.4519; 0.5001 0.9194 0.4396; 0.3335 0.4873 0.6790; 0.5066 0.7533 0.6895; 0.3308 0.6653 0.9468; 0.5008 0.9212 0.9396; 0.6692 0.0023 0.1846; 0.8349 0.2498 0.1915; 0.6667 0.1667 0.4400; 0.8329 0.4160 0.4385; 0.6679 0.0023 0.6920; 0.8341 0.2506 0.6909; 0.6688 0.1668 0.9429; 0.8340 0.4162 0.9390; 0.6705 0.4847 0.1859; 0.8389 0.7518 0.1896; 0.6676 0.6665 0.4461; 0.8329 0.9171 0.4400; 0.6672 0.4995 0.6915; 0.8336 0.7507 0.6911; 0.6666 0.6660 0.9391; 0.8332 0.9169 0.9401"}}, "run_times": ["one phase's search with PET-MAD, and its r²SCAN+rVV10 relaxations in our DFT code, 6 runs (96 atoms): 135 to 230 s each on 8 vCPUs (AMD EPYC 9755, Intel Xeon).", "one route's r²SCAN+rVV10 relaxations and elastic bands in our DFT code, with starts and steps from PET-MAD (96 atoms): 564 s on 8 vCPUs (AMD EPYC 9755).", "r²SCAN+rVV10 single points in our DFT code, with a search for lower electronic states and Bader charges (96 atoms): 1,092 s on 8 vCPUs (AMD EPYC 9755).", "the phases, bands and saddle relaxed again in r²SCAN, in our DFT code, with steps from PET-MAD (96 atoms): 760 s on 8 vCPUs (AMD EPYC 9755).", "r²SCAN single points in our DFT code, with a search for lower electronic states (96 atoms): 471 s on 8 vCPUs (AMD EPYC 9755).", "the phases, bands and saddle relaxed again in PBEsol, in our DFT code, with steps from PET-MAD (96 atoms): 428 s on 8 vCPUs (AMD EPYC 9755).", "PBEsol single points in our DFT code, with a search for lower electronic states (96 atoms): 324 s on 8 vCPUs (AMD EPYC 9755).", "the phases, bands and saddle relaxed again in LDA, in our DFT code, with steps from PET-MAD (96 atoms): 549 s on 8 vCPUs (AMD EPYC 9755).", "LDA single points in our DFT code, with a search for lower electronic states (96 atoms): 232 s on 8 vCPUs (AMD EPYC 9755).", "HSE06 single points in our DFT code, with a search for lower electronic states (96 atoms): 122 s on one H100."]}